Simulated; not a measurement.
{"formula": "CaY4Si3O13", "space_group": "P6_3", "property": "lattice thermal conductivity", "of": {"temperature_K": 600}, "method": {"name": "the phonons' Boltzmann equation with three-phonon, four-phonon and isotope scattering, and wave-like tunnelling between branches, on forces from r²SCAN", "program": "The DFT code, phono3py 4.13 and FourPhonon 1.3, with our own scripts for the force constants", "known_error": "In our tests near 300 K, some in PBEsol, crystals that were too anharmonic for this method or had imaginary modes came out at 0.3 to 4 times the measured value."}, "notes": ["The crystal is taken as perfectly ordered, and any mixing of its elements on one kind of site, as in a solid solution, would usually lower the conductivity, and greatly if their masses differ widely.", "An element's sites are numbered in the order in which the structure lists them.", "Wavevectors q are in the reciprocal axes of the conventional cell.", "The remaining notes are on the crystal's structure and ground state.", "The gap in r²SCAN is typically 20 to 30% too narrow, by our tests."], "caution": "Some of these results are doubtful; see the notes after them.", "values": {"conductivity_W_per_m_K": null}, "structure": {"cell": {"a": 9.346, "c": 6.79}, "sites": [["Ca", "2b", "1/3", "2/3", 0.0006], ["Y", "2b", "1/3", "2/3", 0.4972], ["Y", "6c", 0.0031, 0.7661, 0.2471], ["Si", "6c", 0.0273, 0.6288, 0.7493], ["O", "2a", 0, 0, 0.2445], ["O", "6c", 0.0893, 0.751, 0.558], ["O", "6c", 0.0914, 0.7547, 0.9364], ["O", "6c", 0.1255, 0.5261, 0.7402], ["O", "6c", 0.1705, 0.4865, 0.2561]], "relaxed_in": "r²SCAN", "starting_structure": "a guess, made by putting other elements into another crystal's structure, and relaxing or resizing it with learned potentials"}, "ground_state": {"method": "r²SCAN", "program": "dft", "energy_above_hull_meV_per_atom": 0, "magnetic_order": "none"}, "notes_on_the_results": {"notes": ["The conductivity isn't settled, since at 600 K the calculated widths of its phonons are on average 9.5% of their frequencies, and we trust this perturbation theory only up to 8%. Without four-phonon scattering, whose calculated rates are unsure once they are so high, the mean width would be 5.9%. The fitted force constants give no imaginary phonon.", "The solution itself came to 1.22 W/(m K), as a mean over directions. That and the figures below may be far off, and count as no values. In our tests, crystals that were too anharmonic mostly came out at 0.4 to 0.9 times their measured conductivities, but CuI at 4 times. The force constants were fitted to the forces in 48 randomly displaced supercells, with Born charges found by perturbation theory with r²SCAN.", "By direction, the solution came to 1.22 W/(m K) in the plane of a and b, and 1.23 along c.", "The heat capacity is 3.03 MJ/(m³ K). In displacements as large as classical thermal motion's, the cubic forces are 20% of the harmonic ones. The strongest bonds set that figure, which says little of a loosely held atom. Over all the modes, most of which carry little heat, the phonons' widths are on average 9.5% of their frequencies, and would be 5.9% without four-phonon scattering. Four-phonon collisions make 26% of the scattering of those that carry the heat.", "Half of the heat is carried by phonons below 75 cm⁻¹, and nine tenths below 496, in a spectrum that reaches 1047 and whose widest gap runs from 596 to 867. Half is carried by free paths of over 0.94 nm, in modes that hold 0.91% of the heat capacity. Half is carried by phonons that are faster than 2.5 km/s, and half by those that live longer than 0.51 ps. These medians follow whichever modes still carry the heat, so more scattering can raise them.", "By frequency, in steps of 100 cm⁻¹ from zero, the shares of the heat are 56, 18, 8, 4, 5 and 5%, with 5% above 600. By branch, counted from the lowest at each wavevector, the first 6 carry 8, 32, 2, 1, 11 and 1%, and the other 120 together 44%.", "These are the 8 modes with the largest shares of the heat on this mesh of 125 wavevectors, each with its number of equivalent wavevectors, its frequency, speed and lifetime, and their joint share: branch 2 at q = (1/5, 0, 0), ×6, 33 cm⁻¹, 3.8 km/s, 6.5 ps, 18.2%; branch 5 at q = (0, 0, 1/5), ×2, 76 cm⁻¹, 7.2 km/s, 1.3 ps, 6.1%; branch 2 at q = (1/5, 0, 1/5), ×12, 48 cm⁻¹, 3.4 km/s, 1.3 ps, 6.0%; branch 5 at q = (1/5, 0, 0), ×6, 56 cm⁻¹, 6.0 km/s, 0.68 ps, 4.8%; branch 1 at q = (1/5, 0, 1/5), ×12, 46 cm⁻¹, 3.5 km/s, 0.98 ps, 4.8%; branch 2 at q = (1/5, 1/5, 0), ×6, 54 cm⁻¹, 3.2 km/s, 1.7 ps, 2.8%; branch 2 at q = (2/5, 0, 1/5), ×12, 67 cm⁻¹, 2.6 km/s, 0.70 ps, 1.4%; branch 2 at q = (1/5, 0, 2/5), ×12, 71 cm⁻¹, 2.2 km/s, 0.63 ps, 0.9%. The modes nearest Γ also stand for the longer waves that the mesh misses, so their shares, and those of the lowest frequencies, depend on the mesh. The four-phonon rates are sampled at random, so the lifetime and share of a mode that is scattered mostly that way can be far off.", "It would be 14% higher without four-phonon scattering, 1% higher with one isotope of each element, and the same by relaxation times, which treat every collision as resisting the flow. Tunnelling between modes gives 74% of it, or 0.90 W/(m K), which is left out of the shares of the heat above. Our own correction for the longest sound waves, which phono3py's mesh samples poorly, gives 4% of the conductivity. In grains of 100 nm, whose walls scatter every phonon, it is 1.20 W/(m K), or 98% as much. That includes 0.90 W/(m K) of tunnelling, which was calculated again with the walls' scattering added to the modes' widths. Of the heat in those grains, tunnelling aside, half is carried below 77 cm⁻¹ and nine tenths below 503, and the lowest three branches carry 39%. With tunnelling, the conductivity within such a grain is 1.19 W/(m K) along a, 1.19 along b and 1.22 along c. Tunnelling isn't calculated again for the mean values without four-phonon scattering and with one isotope of each element, but is held at 0.90 W/(m K).", "By the fitted force constants, the lowest optical mode at Γ is 39 cm⁻¹, with 48% of its kinetic energy on O (23% on O2) and 37% on Y (29% on Y1); and the lowest mode of the waves that double the cell, at M, is 45 cm⁻¹, with 58% of its kinetic energy on O (20% on O2 and 16% on O3) and 30% on Y (16% on Y1 and 14% on Y2). Under 40 cm⁻¹ the fit can be off by tens of cm⁻¹, and can hide a weak instability. A mode can be low because its atoms are heavy, so these shares needn't show which atom is held most loosely.", "At 600 K its phonons are strongly damped. Heat then also shifts their frequencies, which is left out, and can change the value by a third or more.", "A separate calculation of its harmonic spectrum, by frozen waves, found no imaginary mode at its own wavevectors."]}, "run_times": {"this_property": ["Drawing of randomly displaced supercells: 5 s on 4 vCPUs (Intel Xeon).", "r²SCAN single point, 52 runs: from 10 s (126 atoms, 4 k-points) to 46 s (210 atoms, 4 k-points) on 16 vCPUs, summing to 22 min.", "r²SCAN DFPT permittivity and Born charges with their ground state (42 atoms, 36 k-points, further k-points of its own for the field's response): 30 s on 16 vCPUs (AMD EPYC).", "phono3py and FourPhonon, phonon Boltzmann transport with three-phonon scattering and randomly sampled four-phonon processes, after a fit of force constants to given forces (42 atoms, 125 three-phonon q-points): 8.5 min on 16 vCPUs (AMD EPYC).", "Together these used 8.3 vCPU-hours."]}}